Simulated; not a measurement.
{"formula": "BaMg5Bi4", "space_group": "P-3m1", "property": "surface energy and band edges", "of": {"face": "(0 0 0 1)", "termination": "half a plane of Mg, with Bi at 1.62 Å beneath it as cut"}, "method": {"name": "r²SCAN+rVV10 on a slab, with HSE06 for the band edges that are marked so", "program": "dft", "known_error": "In our tests on ten faces, ionisation energies were on average 0.4 eV off in HSE06 and 0.8 in r²SCAN, and up to 1.1 and 1.7 too low (MgO), and seven faces' affinities 0.3 and 0.4 eV off on average, and up to 0.9 and 1.2; the surface energy is untested."}, "notes": ["The cut leaves half of one plane on each side, and a face that ends in a whole plane can have very different values.", "The cut breaks 15.3 Mg–Bi (3.19 Å) bonds per nm², for the two new faces together.", "The slab is bare and stoichiometric. A learned potential (PET-OMat) chose its cut and starting positions, from which r²SCAN+rVV10 relaxed it, with its middle held. A reconstruction may have been missed.", "The remaining notes are on the crystal's structure and ground state.", "Without spin–orbit coupling, the gap in r²SCAN+rVV10 of a compound of Pb, Bi or Po can be far wider than the real one, as it is in PbTe and Bi₂Te₃.", "With spin–orbit coupling a gap in r²SCAN+rVV10 is usually too narrow, so it needn't be nearer the real one than the gap without."], "caution": "Some of these results are doubtful; see the notes after them.", "structure": {"cell": {"a": 4.756, "c": 15.643}, "sites": [["Ba", "1a", 0, 0, 0], ["Mg", "1b", 0, 0, 0.5], ["Mg", "2d", "1/3", "2/3", 0.2048], ["Mg", "2d", "1/3", "2/3", 0.67], ["Bi", "2d", "1/3", "2/3", 0.3962], ["Bi", "2d", "1/3", "2/3", 0.8581]], "relaxed_in": "r²SCAN+rVV10", "starting_structure": "a calculated one, made by putting other elements into a structure from the Materials Project or the Crystallography Open Database and relaxing it with the learned potential PET-OMat", "slab": {"atoms": 40, "thickness_A": 31.3, "surface_cell": {"a": 4.76, "b": 8.24, "gamma": 90.0}}}, "values": {"surface_energy_J_per_m2": 0.4, "ionisation_energy_eV": 4.1, "electron_affinity_eV": 3.55, "ionisation_energy_hse06_eV": 4.18, "electron_affinity_hse06_eV": 3.59, "gap_at_face_eV": 0.55, "tensile_surface_stress_averaged_over_directions_N_per_m": -0.9, "outer_atoms_move_out_from_slab_middle_A": {"Mg": -1.16}}, "ground_state": {"method": "r²SCAN+rVV10", "program": "dft", "energy_above_hull_meV_per_atom": 7, "magnetic_order": "none"}, "notes_on_the_results": {"notes": ["Relaxing moves Mg atoms by up to 1.2 Å, so the values are of a face that has rearranged, and may no longer end as it was cut.", "The values leave out spin–orbit coupling, which takes the crystal's gap from 0.55 to 0.00 eV, and can move both band edges. If it inverts the bands, the real face may have states that cross the gap."]}, "run_times": {"this_property": ["The learned potential PET-OMat, first guess at the structure, which DFT may not use (10 atoms): 6 s on 4 vCPUs (Intel Xeon).", "The learned potential PET-OMat, screening and relaxations of candidate slabs, 3 runs (at most 128 atoms): from 53 s (1 face) to 4.9 min (13 faces) on 16 vCPUs, summing to 7.3 min.", "r²SCAN+rVV10 relaxation in a fixed cell, 6 runs (cell with vacuum): from 16 s (20 atoms, 15 k-points, 6 steps) to 80 s (50 atoms, 10 k-points, 5 steps) on 16 vCPUs, summing to 4.3 min.", "r²SCAN+rVV10 single point, 5 runs: from 29 s (20 atoms, 24 k-points, cell with vacuum) to 60 s (20 atoms, 8 k-points, cell with vacuum) on 4 vCPUs, summing to 3.5 min.", "r²SCAN+rVV10 single point, 6 runs: from 8 s (20 atoms, 72 k-points) to 65 s (50 atoms, 12 k-points, cell with vacuum) on 16 vCPUs, summing to 4.1 min.", "r²SCAN+rVV10 single point with band energies, 3 runs (cell with vacuum): from 47 s to 2.9 min (both of those: 50 atoms, 12 k-points, bands at 18 k-points) on 16 vCPUs, summing to 4.5 min.", "r²SCAN+rVV10 single point with band energies (10 atoms, 72 k-points, bands at 1 k-point): 12 s on 4 vCPUs (Intel Xeon).", "HSE06 single point with band energies (10 atoms, 72 k-points, bands at 1 k-point): 29 s on 16 vCPUs (AMD EPYC).", "HSE06 single point, 2 runs (cell with vacuum): 27 s (20 atoms, 8 k-points) and 2.6 min (30 atoms, 4 k-points) on 16 vCPUs.", "Together these used 6.6 vCPU-hours.", "These runs were for 3 cuts of its faces together."]}}